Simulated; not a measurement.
{"formula": "V6MnNi", "space_group": "P4/mmm", "property": "relaxed structure and formation energy", "method": {"name": "r²SCAN", "program": "dft", "known_error": "On magnetic metals in our tests, it missed measured formation enthalpies by 0.08 eV per atom and volumes by 2% on average. Its competing phases and elements may have used any of our builds. Put on one zero, their energies agreed within 0.13 meV per atom in nine of ten, but about one magnetic run in fifty ended in another state."}, "notes": ["A learned potential took the relaxation's first steps, and DFT finished it. No distortion of lower symmetry was looked for, except any that an order of spins or orbitals brings, so the crystal may be unstable against one.", "The hull is built from a list of measured and predicted phases of these elements, in the same method. Most of those were relaxed by a learned potential and then loosely by DFT, which in a few left the potential's cell as it was.", "In our tests the cohesive energies of 22 transition metals missed by 0.4 eV per atom on average, and a compound carries its elements' errors in proportion.", "The states at the Fermi level are averaged over about 0.1 eV.", "A label such as V1 counts that element's sites, in the structure's order.", "The formation energy is relative to bcc V, antiferromagnetic δ-Mn (lower in r²SCAN than its usual form) and ferromagnetic fcc Ni.", "r²SCAN can give a metal moments that are too large, or that the real one lacks, and can choose the wrong order."], "caution": "Some of these results are doubtful; see the notes after them.", "values": {"formation_energy_eV_per_atom": -0.078, "energy_above_hull_meV_per_atom": 63, "cohesive_energy_eV_per_atom": 4.57, "band_gap_eV": 0.0, "states_at_fermi_level_per_eV_per_atom": 0.75, "unenhanced_sommerfeld_coefficient_mJ_per_K2_per_mol_of_atoms": 1.76, "density_g_per_cm3": 6.9, "volume_Å3_per_atom": 12.62, "magnetic_order": "ferrimagnetic", "kind_of_order_is_decided_in_this_method": true, "net_moment_μB_per_formula_unit": 0.61, "dimensions_of_bonding": 3, "is_polar": false, "nearest_neighbours_Å": {"V–Mn": 2.53, "V–V": 2.53, "V–Ni": 2.55}, "neighbours": {"V1": "8 V at 2.55 Å, 4 Ni at 2.93 Å and 2 Mn at 2.94 Å", "V2": "8 V at 2.53 Å, 4 Mn at 2.93 Å and 2 Ni at 2.94 Å", "V3": "10 V (4 at 2.53 to 2.55 and 6 at 2.90 to 2.98 Å), 2 Mn at 2.53 Å and 2 Ni at 2.55 Å", "Mn": "14 V (8 at 2.53, 4 at 2.93 and 2 at 2.94 Å)", "Ni": "14 V (8 at 2.55, 4 at 2.93 and 2 at 2.94 Å)"}, "lowest_mixture_of_other_formulas": [{"formula": "V3Ni", "space_group": "Pm-3n", "share_of_atoms": 0.5, "formation_energy_eV_per_atom": -0.17, "structure_is_from": "the Materials Project"}, {"formula": "VMn", "space_group": "Pm-3m", "share_of_atoms": 0.25, "formation_energy_eV_per_atom": -0.224, "structure_is_from": "the Materials Project"}, {"formula": "V", "share_of_atoms": 0.25}], "energy_above_that_mixture_meV_per_atom": 63}, "structure": {"cell": {"a": 4.144, "c": 5.876}, "sites": [["V", "1a", 0, 0, 0], ["V", "1d", 0.5, 0.5, 0.5], ["V", "4i", 0, 0.5, 0.2532], ["Mn", "1b", 0, 0, 0.5], ["Ni", "1c", 0.5, 0.5, 0]], "relaxed_in": "r²SCAN", "before_relaxation": {"source": "a calculated one from the Open Quantum Materials Database", "space_group": "P4/mmm", "cell": {"a": 4.121, "c": 5.817}, "sites": [["V", "1a", 0, 0, 0], ["V", "1d", 0.5, 0.5, 0.5], ["V", "4i", 0, 0.5, 0.2562], ["Mn", "1b", 0, 0, 0.5], ["Ni", "1c", 0.5, 0.5, 0]]}}, "notes_on_the_results": {"notes": ["Another structure of this formula, one built by analogy with a form of V₆FeNi, in space group Pm-3, lies 42 meV per atom below the crystal. That structure has a formation energy of −0.120 eV per atom and 12.7 Å³ per atom, and is listed with 8 atoms in its primitive cell. On its own mesh of k-points, that structure's gap is zero in r²SCAN."]}, "run_times": {"relaxation_and_ground_state": ["The learned potential PET-OMat, first guess at the structure, which DFT may not use (8 atoms): 7 s on 4 vCPUs (AMD EPYC).", "r²SCAN single point, 2 runs (8 atoms, spin-polarised): 39 s (96 k-points) and 91 s (392 k-points, light settings) on 4 vCPUs (Intel Xeon).", "r²SCAN single point, 2 runs (16 atoms, 245 k-points, spin-polarised, light settings): 3.6 to 4.2 min each on 16 vCPUs (Intel Xeon).", "r²SCAN relaxation, 2 runs (8 atoms, spin-polarised): 19 s (392 k-points, 6 steps) and 19 s (360 k-points, 8 steps) on 16 vCPUs (Intel Xeon).", "r²SCAN single point, 36 runs (8 atoms): from 10 s (490 k-points, light settings) to 73 s (490 k-points, spin-polarised, light settings) on 4 vCPUs (Intel Xeon), summing to 23 min.", "r²SCAN single point, 4 runs (16 atoms, 250 k-points, spin-polarised, light settings): 22 to 33 s each on 16 vCPUs (Intel Xeon), summing to 1.9 min.", "r²SCAN single point with band energies (8 atoms, 864 k-points, bands at 207 k-points, spin-polarised): 19 s on 16 vCPUs (Intel Xeon).", "Together these used 4.5 vCPU-hours."]}}